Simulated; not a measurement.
{"formula": "Ca2P2O7", "space_group": "P2_1/c", "property": "orbital make-up of the electronic states", "method": {"name": "r²SCAN, with Löwdin's projections of the states", "program": "our DFT code", "known_error": "In our tests on 61 crystals, our DFT code and VASP agreed within 0.05 eV on a centre and 1 point on a share nine times in ten, but another choice of orbitals often changes a share by 10 to 60% of itself, and typically moves a centre by 0.1 eV, or by 0.3 for an early metal's d and 0.7 for a metal's p."}, "notes": ["Our DFT code projects the states on free atoms' orbitals, made orthogonal by Löwdin's method, and our own script averages over energy, so counts and shares are approximate.", "A shell's centre is the mean energy of the middle 80% of its filled states, over all its element's atoms, and its marks are the means around their 10% and 90% points. Its count includes its share of the bonds, so a formally empty shell has one too.", "What a shell has below the lowest energy that is counted, as in the 2s bands of N, O and F, is left out, so its count can be short.", "Energies are from the valence-band top, and states are counted down to −12 eV. A shell may have gaps between its marks, so its centre is a mean and needn't be a level. Weight in a distant band can pull a mark far out, and the centre too.", "The shares of the highest filled and the lowest empty state are means over any states that are degenerate with them. Those within 0.3 eV can differ, since a flatter band nearby can outweigh that state.", "The empty d shell of Ca is projected on for the shares, and not for the counts.", "The d shell of Ca is wide enough to take in part of the neighbours' states, so its weight in the filled states can be too high.", "The remaining notes are on the crystal's structure and ground state.", "A real form can lie above another if it is made at high pressure or temperature. DFT can also misrank two forms, as r²SCAN puts rutile above anatase, and hcp Co above bcc.", "The gap in r²SCAN is typically 20 to 30% too narrow, by our tests."], "caution": "Some of these results are doubtful; see the notes after them.", "structure": {"cell": {"a": 5.332, "b": 8.487, "c": 13.751, "beta": 112.95}, "sites": [["Ca", "4e", 0.0204, 0.1859, 0.2643], ["Ca", "4e", 0.3514, 0.1123, 0.5904], ["P", "4e", 0.2996, 0.7353, 0.027], ["P", "4e", 0.4062, 0.5119, 0.6807], ["O", "4e", 0.0746, 0.6579, 0.0522], ["O", "4e", 0.2471, 0.7411, 0.911], ["O", "4e", 0.2503, 0.5994, 0.7358], ["O", "4e", 0.2874, 0.0313, 0.7571], ["O", "4e", 0.3104, 0.1567, 0.163], ["O", "4e", 0.3336, 0.5855, 0.5653], ["O", "4e", 0.432, 0.1456, 0.4153]], "relaxed_in": "r²SCAN", "starting_structure": "a calculated one from the Materials Project"}, "values": {"filled_shells": {"P 3p": {"electrons_per_atom": 1.1, "centre_eV": -4.89, "lower_mark_eV": -8.5, "upper_mark_eV": -2.5}, "O 2p": {"electrons_per_atom": 5.1, "centre_eV": -2.47, "lower_mark_eV": -5.8, "upper_mark_eV": -0.4}}, "shares_within_0.3_eV_of_the_valence_band_top_percent": {"O 2p": 96, "Ca 3d": 2, "the rest": 1}, "shares_within_0.3_eV_of_the_conduction_band_bottom_percent": {"Ca 3d": 4, "O 2p": 3, "P 3p": 1, "the rest": 92}, "shares_of_the_highest_filled_state_percent": {"O 2p": 96, "Ca 3d": 3, "the rest": 1}, "shares_of_the_lowest_empty_state_percent": {"Ca 3d": 3, "O 2p": 1, "P 3p": 1, "the rest": 95}}, "ground_state": {"method": "r²SCAN", "program": "our DFT code", "energy_above_hull_meV_per_atom": 6, "magnetic_order": "none"}, "notes_on_the_results": {"notes": ["The rest of the states lies in shells that aren't named, such as most elements' outer s, or in no orbital, as between the atoms. At the conduction-band bottom it is so large that the named shells are a poor description. Most metals' empty p shells aren't projected on, so their neighbours' counts and shares take in part of that weight.", "The remaining notes are on the crystal's structure and ground state.", "The crystal lies 6 meV per atom above another structure of this formula, in space group P4_1."]}, "run_times": {"this_property": ["Our DFT code, r²SCAN single point with density of states, 2 runs (44 atoms, 45 k-points, 385-point k-mesh for the density of states): 80 s to 1.8 min each on 16 vCPUs (AMD EPYC).", "Of these, the runs added for the analysis of the shells (methods run: r²SCAN) used 21 vCPU-minutes.", "Of these, the runs added for the analysis of the band edges (methods run: r²SCAN) used 28 vCPU-minutes.", "A calculation may also rest on runs that weren't added for it."]}}